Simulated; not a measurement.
{"formula": "HgGeSe", "space_group": "Pmn2_1", "property": "second-order optical susceptibility", "method": {"name": "r²SCAN perturbation theory to third order, for the electrons at low frequency with the ions held, on the structure from r²SCAN+rVV10", "program": "The DFT code, with our own scripts for the figures over directions", "known_error": "In our tests on CdTe, ZnGeP₂, GaAs and ZnO, whose gaps in r²SCAN are under 1.5 eV, the largest entries were 1.2, 1.2, 1.35 and 3.2 times those measured with infrared light (ZnO's by Zu et al., arXiv:2304.14532), and a smaller entry was far rougher."}, "notes": ["The response has local fields but no excitons, and keeps r²SCAN's own gap, which is about 0.9 eV on its k-mesh, though a mesh can miss the band edges.", "d is half of χ⁽²⁾, in Voigt's notation with x, y and z along a, b and c. Symmetry, and Kleinman's at low frequency, gives the entries that aren't listed, and all change sign in the inverted crystal.", "A powder's d is Kurtz and Perry's root mean square over orientations, which ignores phase matching. The largest d is a size, without its sign.", "The tests that give the known error had no compound of Hg.", "The values leave out spin–orbit coupling."], "caution": "The crystal's structure or ground state is in some doubt; see the notes after the results.", "structure": {"cell": {"a": 3.644, "b": 7.457, "c": 5.806}, "sites": [["Hg", "2a", 0, 0.0284, 0], ["Ge", "2a", 0, 0.6318, 0.353], ["Se", "2a", 0, 0.6026, 0.7954]], "relaxed_in": "r²SCAN+rVV10", "starting_structure": "a calculated one from the Alexandria database"}, "values": {"powder_d_pm_per_V": 28.8, "largest_d_with_pump_and_harmonic_polarised_alike_pm_per_V": 62.2, "light_polarised_for_that_d": "along c", "d_pm_per_V": {"d33": -62.2, "d31": -9.13, "d32": -2.42}, "refractive_indices_for_light_polarised": {"along a": 3.485, "along b": 3.776, "along c": 3.805}, "miller_ratio_pm_per_V": 0.014}, "ground_state": {"method": "r²SCAN+rVV10", "program": "dft", "energy_above_hull_meV_per_atom": 83, "magnetic_order": "none"}, "notes_on_the_results": {"notes": ["Miller's ratio is the powder's d over the cube of the mean linear susceptibility. The run bounds its own numerical error at 0.15 pm/V in an entry of d.", "The remaining notes are on the crystal's structure and ground state.", "The crystal's relaxation moved far from the starting structure.", "Another structure of this formula, one from Alexandria in space group P2_1/m, lies 12 meV per atom below the crystal.", "In r²SCAN+rVV10, a gap as narrow as this crystal's is often half the real one, or less."]}, "run_times": {"this_property": ["r²SCAN DFPT Raman tensors and χ⁽²⁾ with their ground state (6 atoms, 84 k-points, 1,200-point k-mesh for the density and further k-points of its own for the field's response): 14 min on 16 vCPUs (AMD EPYC)."]}}